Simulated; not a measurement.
{"formula": "Ti2Cu", "space_group": "I4/mmm", "property": "Raman spectrum", "method": {"name": "harmonic modes at Γ, from force constants by perturbation theory in r²SCAN", "program": "The DFT code, with our own scripts for the modes and their symmetries", "known_error": "In our tests on 8 metals, half of 23 measured Raman lines were met within 2.1%, but three were 13 to 15% off."}, "notes": ["The lines' areas aren't calculated.", "The k-points can move a metal's low modes far: in our tests a denser mesh raised one by half in one metal, and made a large imaginary one real in another."], "caution": "Some of these results are doubtful; see the notes after them.", "structure": {"cell": {"a": 2.922, "c": 10.681}, "sites": [["Ti", "4e", 0, 0, 0.3387], ["Cu", "2a", 0, 0, 0]], "relaxed_in": "r²SCAN", "starting_structure": "a calculated one from the Materials Project"}, "values": {"lines_allowed_by_symmetry": 2, "strongest_line_cm-1": null, "strongest_line_percent_of_area": null, "strongest_line_efficiency_1e-9_per_cm_per_sr": null, "total_efficiency_1e-9_per_cm_per_sr": null, "lines": [{"frequency_cm-1": 245, "symmetry": "Eg", "kinetic_energy_and_motion": "Ti 100%"}, {"frequency_cm-1": 299, "symmetry": "A1g", "kinetic_energy_and_motion": "Ti 100%"}], "optical_modes_by_where_symmetry_allows_them": {"Raman": "A1g + Eg", "infrared": "A2u + Eu"}}, "ground_state": {"method": "r²SCAN", "program": "dft", "energy_above_hull_meV_per_atom": 0, "magnetic_order": "none"}, "notes_on_the_results": {"notes": ["In r²SCAN the crystal has no gap, so any laser would be in resonance.", "A separate calculation of its harmonic spectrum, by frozen waves, found no imaginary mode at its own wavevectors."]}, "run_times": {"this_property": ["r²SCAN DFPT Γ-point phonons with their ground state (3 atoms, 4,608 k-points): 4.9 min on 16 vCPUs (AMD EPYC)."]}}